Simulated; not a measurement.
{"formula": "Ca4BiAs2", "space_group": "I-42d", "property": "relaxed structure and formation energy", "method": {"name": "r²SCAN+rVV10", "program": "our DFT code"}, "notes": ["A learned potential took the relaxation's first steps, and DFT finished it. No distortion of lower symmetry was looked for, except any that an order of spins or orbitals brings, so the crystal may be unstable against one.", "The values with spin–orbit coupling rest on a further run, with no atom moved. All the others leave it out. In our tests on six compounds, our DFT code and VASP differed by 0.01 eV per atom on average in the coupling's effect on the formation energy.", "The hull is built from a list of measured and predicted phases of these elements, in the same method. Most of those were relaxed by a learned potential and then loosely by DFT, which in a few left the potential's cell as it was.", "Without spin–orbit coupling, which lowers free atoms of Tl, Pb, Bi and Po, the cohesive energy is too high.", "The states at the Fermi level are averaged over about 0.1 eV.", "The formation energy is relative to fcc Ca, rhombohedral Bi and grey As.", "Our list of phases has no other structure of this formula, so none was compared."], "caution": "Some of these results are doubtful; see the notes after them.", "structure": {"cell": {"a": 9.175, "c": 9.037}, "sites": [["Ca", "16e", 0.0741, 0.1721, 0.314], ["Bi", "4a", 0, 0, 0], ["As", "8d", 0.3722, 0.25, 0.125]], "relaxed_in": "r²SCAN+rVV10", "before_relaxation": {"source": "a calculated one from the Alexandria database", "space_group": "I-42d", "cell": {"a": 9.271, "c": 9.123}, "sites": [["Ca", "16e", 0.0735, 0.1724, 0.3149], ["Bi", "4a", 0, 0, 0], ["As", "8d", 0.3723, 0.25, 0.125]]}}, "values": {"formation_energy_eV_per_atom": -1.209, "energy_above_hull_meV_per_atom": 57, "cohesive_energy_eV_per_atom": 3.71, "band_gap_eV": 0.0, "states_at_fermi_level_per_eV_per_atom": 0.68, "unenhanced_sommerfeld_coefficient_mJ_per_K2_per_mol_of_atoms": 1.6, "density_g_per_cm3": 4.53, "volume_Å3_per_atom": 27.17, "magnetic_order": "none", "formation_energy_with_spin_orbit_eV_per_atom": -1.222, "band_gap_with_spin_orbit_eV": 0.0, "states_at_fermi_level_with_spin_orbit_per_eV_per_atom": 0.52, "dimensions_of_bonding": 3, "is_polar": false, "nearest_neighbours_Å": {"Ca–As": 2.94, "Ca–Bi": 3.14}, "neighbours": {"Ca": "4 As at 2.94 to 3.30 Å and 2 Bi at 3.14 and 3.32 Å [CaAs₄, with angles of 82 to 158°]", "Bi": "8 Ca (4 at 3.14 and 4 at 3.32 Å)", "As": "8 Ca at 2.94 to 3.30 Å"}, "shortest_distances_of_other_pairs_Å": {"Ca–Ca": 3.41}, "lowest_mixture_of_other_formulas": [{"formula": "Ca4As3", "space_group": "Pbam", "share_of_atoms": 0.5, "formation_energy_eV_per_atom": -1.383, "structure_is_from": "the Materials Project"}, {"formula": "Ca5Bi4", "space_group": "Cmce", "share_of_atoms": 0.321, "formation_energy_eV_per_atom": -1.022, "structure_is_from": "our own calculations"}, {"formula": "Ca3As2", "space_group": "Pnma", "share_of_atoms": 0.179, "formation_energy_eV_per_atom": -1.382, "structure_is_from": "our own calculations"}], "energy_above_that_mixture_meV_per_atom": 57}, "notes_on_the_results": {"notes": ["Through its 4 As, Ca shares a face with 1 Ca, edges with 5 Ca, and corners with 15 Ca (Ca–As–Ca 68 to 165°). That count leaves out Bi.", "No lower state came from starting with parallel or opposed spins.", "Spin–orbit coupling's change in the states at the Fermi level is so large that it may come from a sharp peak in the density of states, and is then unreliable."], "on_the_method": {"known_error": "On compounds with a large volume per atom in our tests, it missed measured formation enthalpies by 0.06 eV per atom and volumes by 1.7% on average. Its competing phases and elements may have used any of our builds. Put on one zero, their energies agreed within 0.13 meV per atom in nine of ten, but about one magnetic run in fifty ended in another state."}}, "run_times": {"relaxation_and_ground_state": ["The learned potential PET-MAD, first guess at the structure, which DFT may not use (14 atoms): 9 s on 4 vCPUs (AMD EPYC).", "Our DFT code, r²SCAN+rVV10 single point, 3 runs (14 atoms): from 14 s (5×5×5 k-mesh, light settings) to 19 s (3×3×3 k-mesh, spin-polarised) on 4 vCPUs (AMD EPYC), summing to 48 s.", "Our DFT code, r²SCAN+rVV10 single point, 5 runs: from 8 s (14 atoms, 5×5×5 k-mesh, spin-polarised, light settings) to 75 s (28 atoms, 64 k-points, spin-polarised, light settings) on 16 vCPUs, summing to 2.2 min.", "Our DFT code, r²SCAN+rVV10 relaxation (14 atoms, 5×5×5 k-mesh, 4 steps): 18 s on 16 vCPUs (Intel Xeon).", "Our DFT code, r²SCAN+rVV10 single point with band energies (14 atoms, 5×5×5 k-mesh, bands at 71 k-points): 13 s on 16 vCPUs (AMD EPYC).", "Our DFT code, r²SCAN+rVV10 single point with density of states (14 atoms, 4×4×4 k-mesh, 8×8×8 k-mesh for the density of states): 23 s on 16 vCPUs (Intel Xeon).", "Our DFT code, r²SCAN+rVV10+SOC single point with density of states (14 atoms, 4×4×4 k-mesh, 8×8×8 k-mesh for the density of states): 30 s on 16 vCPUs (AMD EPYC).", "Together these used 61 vCPU-minutes."]}}